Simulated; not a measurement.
{"formula": "La4RhAgAu2", "space_group": "R-3m", "property": "optical response and colour of a metal", "method": {"name": "r²SCAN", "program": "dft", "known_error": "In our tests on 21 metals, its reflectance near 633 nm missed the measured one by 4 percentage points in the median, but by 19 to 28 in copper, TiN and AuAl₂, and in an earlier test by 38 in VN."}, "notes": ["The spectrum is that of independent particles, without local fields or spin–orbit coupling. The free electrons' damping isn't calculated, but taken as 0.1 eV. The transitions between bands are smeared by 0.1 eV, and their lifetimes, which would smooth peaks and dips, are left out.", "A reflectance is a flat surface's at normal incidence, and the colour is that of its mirror reflection in daylight. They and ε are means over polarisations. The film is free-standing and has that mean ε, and the sunlight is AM1.5G. The sphere is far smaller than the wavelength, and a value for a range is a mean over photon energy. The dip is the lowest clear local minimum from 390 to 750 nm, and its place is only rough.", "r²SCAN puts the filled d bands of Au too high, so any transitions from them begin too low, in a true metal by some tenths of an eV. r²SCAN misplaces the f levels of La, so the transitions from or to them are unreliable.", "The lowest plasmon is taken as the first energy at which ε₁ rises through zero with an ε₂ under 2, or under 5 if that zero is sharp. The strongest peak of energy loss can lie far higher. Over 8 eV ε₁ often grazes zero, so the plasmon can be many eV wide, and another zero could have counted. Its energy hasn't been tested against measurement."], "values": {"unscreened_plasma_energy_of_free_electrons_eV": 4.25, "least_unscreened_plasma_energy_over_polarisations_eV": 4.03, "polarisation_of_plasmon_and_onset": "none, as they are those of the mean ε", "lowest_plasmon_eV": 10.91, "interband_onset_eV": null, "reflectance_percent": {"450 nm": 50, "550 nm": 52, "633 nm": 51, "650 nm": 50}, "permittivity_at_633_nm": {"ε1": 1.4, "ε2": 19}, "dip_in_reflectance": {"wavelength_nm": 740, "reflectance_percent": 45}, "interband_ε2": {"0.5 eV": 51, "0.75 eV": 30, "1 eV": 22, "1.25 eV": 15, "1.5 eV": 12, "2 eV": 19, "3 eV": 11, "5 eV": 7.7}, "colour_CIELAB": {"L*": 77, "a*": -1, "b*": 2, "C*": 2}, "sunlight_absorbed_by_an_opaque_piece_percent": 43, "daylight_through_a_10_nm_film_percent": 27, "width_of_hyperbolic_range_eV": 0.0, "absorption_of_a_small_sphere_in_water_um2_per_um3": {"400 to 700 nm": 19, "700 to 1350 nm": 8.3}, "mean_interband_ε2_from_800_to_2500_nm": 23}, "structure": {"cell": {"a": 5.313, "c": 25.516}, "sites": [["La", "6c", 0, 0, 0.1165], ["La", "6c", 0, 0, 0.3672], ["Rh", "3a", 0, 0, 0], ["Ag", "3b", 0, 0, 0.5], ["Au", "6c", 0, 0, 0.2395]], "relaxed_in": "r²SCAN", "starting_structure": "a calculated one from the Alexandria database"}, "ground_state": {"method": "r²SCAN", "program": "dft", "energy_above_hull_meV_per_atom": 66, "magnetic_order": "none"}, "notes_on_the_results": {"notes": ["The free electrons' plasma energy is 4.25 eV (4.4 across c and 4.0 along c). The mean ε₁ first rises through zero at 1.58 eV, but with an ε₂ of 13 that is too damped to count as a plasmon. The lowest zero that is sharp, or has little loss, is the plasmon at 10.91 eV.", "Up to 8 eV, the mean ε₂ of the transitions between bands has local peaks of 19 at 2.0 eV and 8.7 at 4.4 eV. It is already over 1 at 0.3 eV, the lowest energy that is looked at, so no onset is given. A clear window, in which it stays under 1 just above the plasmon, is looked for only where the plasmon lies under 5 eV.", "At 633 nm, by axis, ε is 2.2 + 18i across c and −0.20 + 19i along c. Depending on the polarisation, it reflects 50% across c and 53% along c, a contrast of 3 points.", "Between 0.5 and 5 eV, a small sphere of it in water absorbs with its most prominent peak at 3.64 eV, where its cross-section for each volume is 53 μm² per μm³ and ε is −1.2 + 6.0i for the polarisation that absorbs most. The sphere's plasmon needs ε₁ near −3.5 and a small ε₂.", "From 1.49 eV to 1.63 eV, ε₁ is negative for one polarisation and positive for another, and that is the widest of several such stretches. But to count as hyperbolic it has to be larger in size than ε₂ in both, and no such range is 0.05 eV wide. Within that stretch it comes nearest at 1.56 eV, where ε is −1.9 + 13i across c and 2.1 + 13i along c."]}, "run_times": {"this_property": ["r²SCAN single point with independent-particle optics (8 atoms, 320 k-points, 171 bands, k·p interpolation between the k-points): 93 s on 4 vCPUs (AMD EPYC)."]}}